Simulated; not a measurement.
{"formula": "Ba3Au2", "space_group": "R-3m", "property": "orbital make-up of the electronic states", "method": {"name": "r²SCAN+rVV10, with Löwdin's projections of the states", "program": "our DFT code", "known_error": "In our tests on 61 crystals, our DFT code and VASP agreed within 0.05 eV on a centre and 1 point on a share nine times in ten, but another choice of orbitals often changes a share by 10 to 60% of itself, and typically moves a centre by 0.1 eV, or by 0.3 for an early metal's d and 0.7 for a metal's p."}, "notes": ["Our DFT code projects the states on free atoms' orbitals, made orthogonal by Löwdin's method, and our own script averages over energy, so counts and shares are approximate.", "A shell's centre is the mean energy of the middle 80% of its filled states, over all its element's atoms, and its marks are the means around their 10% and 90% points. Its count includes its share of the bonds, so a formally empty shell has one too.", "Energies are from the Fermi level, and states are counted down to −12 eV, or −17 for Ba 5p. A shell may have gaps between its marks, so its centre is a mean and needn't be a level. Weight in a distant band can pull a mark far out, and the centre too.", "Densities of states are of both spins, and are converged to about 5%, except beside narrow peaks and in dips. Those at the Fermi level are averaged over about 0.1 eV, so beside a steep edge they take in its tail.", "The rest of the states lies in shells that aren't named, such as most elements' outer s, or in no orbital, as between the atoms. Most metals' empty p shells aren't projected on, so their neighbours' counts and shares take in part of that weight.", "The empty d shell of Ba is projected on for the shares, and not for the counts.", "The d shell of Ba is wide enough to take in part of the neighbours' states, so its weight at the Fermi level can be too high.", "These states are calculated without spin–orbit coupling, which would split Au 5d and Ba 5p."], "caution": "The crystal's structure or ground state is in some doubt; see the notes after the results.", "values": {"filled_shells": {"Ba 5p": {"electrons_per_atom": 6.0, "centre_eV": -14.43, "lower_mark_eV": -14.7, "upper_mark_eV": -14.1}, "Au 5d": {"electrons_per_atom": 9.8, "centre_eV": -4.85, "lower_mark_eV": -5.0, "upper_mark_eV": -4.7}}, "states_at_the_fermi_level_per_eV_per_atom": 0.4, "mean_states_per_eV_per_atom_in_ranges_from_the_fermi_level": {"−1.5 to 0 eV": 0.52, "−0.3 to 0 eV": 0.71, "0 to 0.3 eV": 0.68, "0 to 1.5 eV": 1.43}, "shares_at_the_fermi_level_percent": {"Ba 5d": 62, "Au 5d": 1, "the rest": 37}, "states_at_the_fermi_level_per_eV_per_atom_of_its_element": {"Ba 5d": 0.41, "Au 5d": 0.012}}, "structure": {"cell": {"a": 4.672, "c": 34.19}, "sites": [["Ba", "3a", 0, 0, 0], ["Ba", "6c", 0, 0, 0.2246], ["Au", "6c", 0, 0, 0.3901]], "relaxed_in": "r²SCAN+rVV10", "starting_structure": "a calculated one from the Alexandria database"}, "ground_state": {"method": "r²SCAN+rVV10", "program": "our DFT code", "energy_above_hull_meV_per_atom": 42, "magnetic_order": "none"}, "notes_on_the_results": {"notes": ["Within 1.5 eV of the Fermi level the density of states, per eV and atom and averaged over about 0.1 eV, is highest (2.28) at +1.05 eV. It stays above half of that from +0.58 to +1.38 eV. Within 1.5 eV of the Fermi level it is lowest (0.088) at the lower end of that range.", "The remaining notes are on the crystal's structure and ground state.", "The crystal lies 42 meV per atom above another structure of this formula, one from the Materials Project in space group R-3."]}, "run_times": {"this_property": ["Our DFT code, r²SCAN+rVV10 single point with density of states, 2 runs (5 atoms, 9×9×9 k-mesh, 16×16×16 k-mesh for the density of states): 41 s each on 16 vCPUs (Intel Xeon).", "Of these, the runs added for the analysis of the shells (methods run: r²SCAN+rVV10) used 11 vCPU-minutes.", "Of these, the runs added for the analysis of the Fermi level (methods run: r²SCAN+rVV10) used 11 vCPU-minutes.", "A calculation may also rest on runs that weren't added for it."]}}